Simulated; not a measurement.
{"formula": "Rb2CaH4", "space_group": "I4/mmm", "property": "dielectric response", "method": {"name": "r²SCAN perturbation theory, at 0 K", "program": "dft", "known_error": "In our tests against measurements, in r²SCAN, electronic permittivities of main-group and closed-shell compounds were typically 4% too high (65 crystals), and static ones under 20 were 4% off (85, mostly measured at room temperature)."}, "notes": ["The indices and the reflectance, at normal incidence, hold well below the gap and above the vibrations, and the polarisability is by Clausius and Mossotti's relation. A single permittivity is a mean over directions, and the single index and the reflectance follow from the mean electronic permittivity. The principal indices are listed lowest first, and the birefringence is their spread.", "Tensors have x along a and y in the plane of a and b, and a Born tensor is that of the atom at its site's listed position, with a row for each direction of the field. An element's sites are numbered in the structure's order.", "The listed frequencies are harmonic, at Γ and transverse, with each degenerate set given once. Stability away from Γ wasn't calculated.", "The remaining notes are on the crystal's structure and ground state.", "The gap in r²SCAN is typically 20 to 30% too narrow, by our tests."], "structure": {"cell": {"a": 4.481, "c": 14.778}, "sites": [["Rb", "4e", 0, 0, 0.3524], ["Ca", "2a", 0, 0, 0], ["H", "4c", 0, 0.5, 0], ["H", "4e", 0, 0, 0.1558]], "relaxed_in": "r²SCAN", "starting_structure": "a measured one, of the deuterated compound, from the Crystallography Open Database"}, "values": {"static_permittivity": 8.46, "electronic_permittivity": 2.79, "ionic_permittivity": 5.67, "refractive_index": 1.67, "principal_refractive_indices": [1.663, 1.673, 1.673], "birefringence": 0.01, "reflectance_below_the_gap": 0.063, "electronic_polarisability_Å3_per_formula_unit": 13.2, "static_permittivity_tensor": [[9.37, 0, 0], [0, 9.37, 0], [0, 0, 6.63]], "electronic_permittivity_tensor": [[2.8, 0, 0], [0, 2.8, 0], [0, 0, 2.77]], "born_charges_e": [{"site": "Rb", "mean": 1.05, "tensor": [[1.05, 0, 0], [0, 1.05, 0], [0, 0, 1.06]]}, {"site": "Ca", "mean": 1.71, "tensor": [[1.77, 0, 0], [0, 1.77, 0], [0, 0, 1.59]]}, {"site": "H1", "mean": -0.92, "tensor": [[-0.86, 0, 0], [0, -1.13, 0], [0, 0, -0.78]]}, {"site": "H2", "mean": -0.98, "tensor": [[-0.94, 0, 0], [0, -0.94, 0], [0, 0, -1.08]]}], "infrared_active_frequencies_cm-1": [116, 131, 391, 474, 598, 859, 1162], "permittivity_that_each_adds": [1.04, 0.41, 1.4, 1.77, 0.68, 0.2, 0.17], "other_optical_frequencies_cm-1": [59, 92, 451, 472, 961], "highest_polar_longitudinal_frequency_cm-1": 1231}, "ground_state": {"method": "r²SCAN", "program": "dft", "energy_above_hull_meV_per_atom": 4, "magnetic_order": "none"}, "notes_on_the_results": {"notes": ["Of the 5.67 that the ions add to the mean permittivity, 1.77 comes from the vibration at 474 cm⁻¹ (kinetic energy 96% H), 1.40 from that at 391 cm⁻¹ (99% H) and 1.04 from that at 116 cm⁻¹ (75% Ca and 20% Rb). The polar vibrations' mean frequency, weighted by what each adds and taken over inverse squares, is 217 cm⁻¹.", "The lowest optical vibration's kinetic energy is 100% Rb, and the highest one's 98% H.", "The structure's symmetry forbids piezoelectricity."]}, "run_times": {"this_property": ["r²SCAN DFPT Γ-point phonons, permittivity and Born charges with their ground state (7 atoms, 75 k-points, further k-points of its own for the field's response): 23 s on 4 vCPUs (Intel Xeon)."]}}